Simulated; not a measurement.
{"formula": "LiGdP4O12", "space_group": "C2/c", "property": "Mössbauer parameters", "of": {"nucleus": "155Gd"}, "method": {"name": "r²SCAN", "program": "dft", "known_error": "In our tests its isomer shifts missed 17 measured ones by 0.02 mm/s on average, of a range of 0.7."}, "notes": ["The parameters are for atoms at rest. Velocities are for the γ ray of 86.5 keV. The coupling is eQVzz, for the ground level's tabulated quadrupole moment Q of +1270 mb (Stone, IAEA, INDC(NDS)-0833, 2021).", "The isomer shift is against a source in SmPd₃, from the density at the nucleus by a straight line that is fitted to the measured shifts of 17 sites. Thirteen of those sites are in closely related silicides, and none is in an oxide. In our tests on three metals, Vzz was 0.4 to 1.6 times the measured one.", "Spin–orbit coupling is left out, which can move the gradients at and beside Gd. In our tests it moved some heavy elements' by next to nothing, and Bi's in Bi₂Se₃ by over half.", "The gradients are those of the magnetic state, whose order, uneven filling of the orbitals or slight distortion can give a site a gradient or an asymmetry that the structure's symmetry forbids.", "Where the asymmetry is near 1, the signs and Vzz's axis say little.", "The remaining notes are on the crystal's structure and ground state.", "The gap in r²SCAN is typically 20 to 30% too narrow, by our tests.", "r²SCAN can choose the wrong magnetic order, or give one to a crystal that really has none."], "caution": "The crystal's structure or ground state is in some doubt; see the notes after the results.", "values": {"sites": {"Gd": {"isomer_shift_mm_per_s": 0.61, "quadrupole_coupling_mm_per_s": -2.78, "Vzz_1e21_V_per_m2": -6.32, "asymmetry": 0.82, "Vzz_axis": "at 23° to its shortest bond (to O)"}}}, "structure": {"cell": {"a": 16.359, "b": 7.04, "c": 9.668, "beta": 126.28}, "sites": [["Li", "4e", 0, 0.2048, 0.25], ["Gd", "4e", 0, 0.7018, 0.25], ["P", "8f", 0.1377, 0.0549, 0.614], ["P", "8f", 0.1471, 0.3464, 0.1973], ["O", "8f", 0.0649, 0.0049, 0.4277], ["O", "8f", 0.0716, 0.41, 0.2269], ["O", "8f", 0.1136, 0.2187, 0.6815], ["O", "8f", 0.1289, 0.3846, 0.03], ["O", "8f", 0.1579, 0.1219, 0.233], ["O", "8f", 0.2445, 0.082, 0.6456]], "relaxed_in": "r²SCAN", "starting_structure": "a calculated one from the Materials Project"}, "ground_state": {"method": "r²SCAN", "program": "dft", "energy_above_hull_meV_per_atom": 0, "magnetic_order": "ferromagnetic", "kind_of_order_is_decided_in_this_method": false}, "notes_on_the_results": {"notes": ["No hyperfine field is given, since in our tests at Eu and Gd its contact part was 3 to 8 times the whole measured field.", "The remaining notes are on the crystal's structure and ground state.", "The magnetic order is undecided, since the lowest states are too close to rank with confidence."]}, "run_times": {"this_property": ["r²SCAN single point with electric field gradients (36 atoms, 96 k-points, spin-polarised): 50 s on 16 vCPUs (AMD EPYC)."]}}